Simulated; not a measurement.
{"formula": "Sr2MgRh", "space_group": "R3m", "property": "Bader charges", "method": {"name": "r²SCAN+rVV10, with Bader's analysis of the density", "program": "our DFT code", "known_error": "In our tests on over 100 crystals, our DFT code's and VASP's mean charges of an element differed by 0.01 e in the median, and by about 0.3 e at most, in perchlorates, where our DFT code's match a calculation with all the electrons."}, "notes": ["A Bader charge is not an oxidation state: in a salt it's usually smaller, and in an alloy it also counts how the atoms share the space.", "Our own script averages the atoms' charges, and gives any maximum of the density on a bond between two like atoms of a non-metal or metalloid to those atoms.", "Electrons between the atoms, as in an electride, count as an atom's unless the density has a maximum there."], "values": {"mean_charges_e": {"Sr": 0.99, "Mg": 1.07, "Rh": -3.04}, "mean_basin_volumes_Å3": {"Sr": 35.1, "Mg": 13.6, "Rh": 54.0}}, "structure": {"cell": {"a": 4.476, "c": 23.828}, "sites": [["Sr", "3a", 0, 0, 0], ["Sr", "3a", 0, 0, 0.1732], ["Mg", "3a", 0, 0, 0.4199], ["Rh", "3a", 0, 0, 0.7538]], "relaxed_in": "r²SCAN+rVV10", "starting_structure": "a calculated one from the Alexandria database"}, "ground_state": {"method": "r²SCAN+rVV10", "program": "our DFT code", "energy_above_hull_meV_per_atom": 73, "magnetic_order": "none"}, "run_times": {"this_property": ["Our DFT code, r²SCAN+rVV10 single point with Bader charges (4 atoms, 1,728 k-points): 36 s on 4 vCPUs (AMD EPYC)."]}}